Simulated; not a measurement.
{"formula": "YBr2F", "space_group": "Immm", "property": "band gap", "method": {"name": "HSE06, without phonons or spin–orbit coupling, but for the values that name the coupling", "program": "dft"}, "notes": ["HSE06's band edges were sought on its k-mesh, at points where the ground state's bands lie at or near their edges, and where its own levels pointed to a narrower gap. So a place that symmetry doesn't fix is usually taken from those bands, and is only rough.", "Coordinates of k are in the reciprocal axes of the conventional cell."], "structure": {"cell": {"a": 4.106, "b": 4.307, "c": 12.758}, "sites": [["Y", "2a", 0, 0, 0], ["Br", "4j", 0.5, 0, 0.1501], ["F", "2d", 0.5, 0, 0.5]], "relaxed_in": "r²SCAN+rVV10", "starting_structure": "a calculated one from the Alexandria database"}, "values": {"band_gap_eV": 4.76, "gap_type": "indirect", "valence_top_at": "near k = (0.37, 0, 1)", "conduction_bottom_at": "zone-boundary point k = (0, 0, 1)", "least_direct_gap_eV": 4.88, "least_direct_gap_at": "zone-boundary point k = (0, 0, 1)", "band_gap_with_spin_orbit_eV": 4.68}, "ground_state": {"method": "r²SCAN+rVV10", "program": "dft", "energy_above_hull_meV_per_atom": 51, "band_gap_eV": 3.98, "magnetic_order": "none"}, "notes_on_the_results": {"notes": ["The gap with spin–orbit coupling is HSE06's, less the 0.08 eV that the coupling takes from the gap in r²SCAN on this structure.", "The remaining notes are on the crystal's structure and ground state.", "The crystal lies 51 meV per atom above another structure of this formula, one from our own calculations in space group P6_3/mmc."], "on_the_method": {"known_error": "In our tests on ten ionic halides to which it gave 4 to 6 eV, HSE06 was 1.1 to 2.6 eV narrower than the measured band gap."}}, "run_times": {"this_property": ["HSE06 single point with band energies (4 atoms, 64 k-points, bands at 6 k-points): 8 s on 16 vCPUs (Intel Xeon).", "r²SCAN single point, 2 runs (4 atoms): 6 s (120 k-points) and 10 s (392 k-points) on 4 vCPUs (Intel Xeon).", "r²SCAN single point with band energies, 2 runs (4 atoms, 120 k-points): 7 s (bands at 11 k-points) and 11 s (bands at 107 k-points) on 4 vCPUs (Intel Xeon).", "r²SCAN+SOC single point with band energies (4 atoms, 120 k-points, with a search for the band edges over many further k-points): 5 s on 16 vCPUs (Intel Xeon).", "Together these used 5.7 vCPU-minutes.", "Of these, the runs added for a study of the band edges with spin–orbit coupling (methods run: r²SCAN, r²SCAN+SOC) used 3.6 vCPU-minutes.", "A calculation may also rest on runs that weren't added for it."]}}